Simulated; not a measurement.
{"formula": "PbO", "space_group": "Pmn2_1", "property": "effective masses", "method": {"name": "r²SCAN+rVV10 without spin–orbit coupling or phonons, as the bare bands' conductivity masses, averaged over each edge's carriers at 300 K", "program": "The DFT code and BoltzTraP2 26.3.1", "known_error": "Without spin–orbit coupling, masses in compounds of Tl, Pb, Bi, Po or At can be far off, and in our tests on two lead chalcogenides were about four times the measured ones or more."}, "notes": ["The layers lie in the ac plane.", "A carrier's mass is the harmonic mean over directions.", "The distance to the next band is the least at one k-point, among the states within 0.1 eV of the edge.", "Spin–orbit coupling on its heavy atoms can change the masses markedly.", "Coordinates of k are in the reciprocal axes of the conventional cell.", "The remaining notes are on the crystal's structure and ground state.", "The gap in r²SCAN+rVV10 is typically 20 to 30% too narrow, by our tests.", "With spin–orbit coupling a gap in r²SCAN+rVV10 is usually too narrow, so it needn't be nearer the real one than the gap without."], "caution": "The crystal's structure or ground state is in some doubt; see the notes after the results.", "structure": {"cell": {"a": 3.489, "b": 6.042, "c": 3.567}, "sites": [["Pb", "2a", 0, 0.2292, 0], ["O", "2a", 0, 0.8657, 0.0882]], "relaxed_in": "r²SCAN+rVV10", "starting_structure": "a calculated one from the Alexandria database"}, "values": {"electron_mass_mₑ": 0.33, "electron_masses_by_direction_mₑ": {"along c": 0.25, "along a": 0.31, "along b": 0.53}, "electron_mass_within_layers_mₑ": 0.28, "electron_density_of_states_mass_mₑ": 0.73, "effective_density_of_conduction_states_at_300_K_per_cm3": 1.6e+19, "conduction_bottom_at": "near k = (0, 0.49, 0.4)", "distance_to_the_next_conduction_band_eV": 0.93, "hole_mass_mₑ": 1.8, "hole_masses_by_direction_mₑ": {"along b": 1.3, "along c": 2.0, "along a": 2.6}, "hole_mass_within_layers_mₑ": 2.3, "hole_density_of_states_mass_mₑ": 1.9, "effective_density_of_valence_states_at_300_K_per_cm3": 6.3e+19, "valence_top_at": "Γ", "distance_to_the_next_valence_band_eV": 1.18}, "ground_state": {"method": "r²SCAN+rVV10", "program": "dft", "energy_above_hull_meV_per_atom": 35, "magnetic_order": "none"}, "notes_on_the_results": {"notes": ["The remaining notes are on the crystal's structure and ground state.", "The crystal lies 35 meV per atom above another structure of this formula, a measured one (COD 9012701) in space group P4/nmm."]}, "run_times": {"this_property": ["r²SCAN+rVV10 single point with band energies, 6 runs (4 atoms, 120 k-points): from 4 s (bands at 1 k-point) to 9 s (bands at 289 k-points) on 4 vCPUs (AMD EPYC), summing to 42 s.", "BoltzTraP2, band interpolation and Boltzmann transport (4 atoms, 4 bands, 630 irreducible k-points): 12 s on 4 vCPUs (AMD EPYC).", "Together these used 3.6 vCPU-minutes."]}}